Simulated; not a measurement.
{"formula": "MgIn2SnAs4", "space_group": "I-42m", "property": "lattice thermal conductivity", "of": {"temperature_K": 300}, "method": {"name": "the phonons' Boltzmann equation with three-phonon, four-phonon and isotope scattering, and wave-like tunnelling between branches, on forces from r²SCAN+rVV10", "program": "The DFT code, phono3py 4.13 and FourPhonon 1.3, with our own scripts for the force constants", "known_error": "In our test of r²SCAN near 300 K on 44 crystals that are bonded in three dimensions, it lay typically 13% above single crystals' measured values and 50% above polycrystals', and one in ten was off by a factor of 2."}, "notes": ["The crystal is taken as perfectly ordered, and any mixing of its elements on one kind of site, as in a solid solution, would usually lower the conductivity, and greatly if their masses differ widely.", "The conductivity is a mean over directions, for the perfect lattice as it is at 0 K, whether or not that survives to this temperature.", "The force constants were fitted to the forces in 140 randomly displaced supercells, with Born charges found by perturbation theory with r²SCAN.", "The strongest bonds set the cubic forces' share, which says little of a loosely held atom.", "The carriers' medians are weighted by the heat that each mode carries, and that of the free path needn't be the product of the other two. These medians follow whichever modes still carry the heat, so more scattering can raise them.", "Branches are counted from the lowest at each wavevector.", "The phonons' mesh has 1,210 wavevectors, and a listed mode's share of the heat is that of all its equivalent wavevectors together. The modes nearest Γ also stand for the longer waves that the mesh misses, so their shares, and those of the lowest frequencies, depend on the mesh.", "Tunnelling between branches is in the conductivity, and is left out of the shares of the heat and of the medians. Tunnelling isn't calculated again for any figure in grains, with one isotope or without four-phonon scattering.", "The grains' walls are taken to scatter every phonon.", "Wavevectors q are in the reciprocal axes of the conventional cell.", "The values leave out spin–orbit coupling."], "caution": "The crystal's structure or ground state is in some doubt; see the notes after the results.", "values": {"conductivity_W_per_m_K": 13, "conductivity_by_axis_W_per_m_K": {"a": 13, "b": 13, "c": 13}, "isotopically_pure_conductivity_W_per_m_K": 13, "conductivity_in_100_nm_grains_W_per_m_K": 4.5, "lattice_thermal_diffusivity_mm2_per_s": 9.0, "isochoric_heat_capacity_MJ_per_m3_K": 1.41, "heat_carriers": {"median_free_path_nm": 260, "median_speed_km_per_s": 2.1, "median_lifetime_ps": 110, "percent_of_heat_capacity_that_carries_half_the_heat": 0.75}, "frequency_below_which_heat_is_carried_cm-1": {"50%": 32, "90%": 76}, "percent_of_heat_by_frequency_cm-1": {"0 to 20": 24, "20 to 40": 39, "40 to 60": 23, "60 to 80": 6, "80 to 100": 3, "100 to 120": 2, "over 120": 4}, "percent_of_heat_by_branch": {"1": 30, "2": 31, "3": 23, "4": 1, "5": 2, "6": 2, "7 to 24": 11}, "modes_that_carry_the_most_heat": [{"branch": 3, "at": "q = (1/11, 0, 1/5)", "equivalent_wavevectors": 8, "frequency_cm-1": 32, "speed_km_per_s": 4.1, "lifetime_ps": 170, "percent_of_heat": 4.4}, {"branch": 3, "at": "q = (1/11, 0, 0)", "equivalent_wavevectors": 4, "frequency_cm-1": 20, "speed_km_per_s": 3.9, "lifetime_ps": 300, "percent_of_heat": 4.0}, {"branch": 2, "at": "q = (1/11, 0, 0)", "equivalent_wavevectors": 4, "frequency_cm-1": 13, "speed_km_per_s": 2.5, "lifetime_ps": 660, "percent_of_heat": 3.5}, {"branch": 1, "at": "q = (1/11, 0, 0)", "equivalent_wavevectors": 4, "frequency_cm-1": 12, "speed_km_per_s": 2.4, "lifetime_ps": 600, "percent_of_heat": 3.0}, {"branch": 2, "at": "q = (1/11, 0, 1/5)", "equivalent_wavevectors": 8, "frequency_cm-1": 20, "speed_km_per_s": 2.5, "lifetime_ps": 240, "percent_of_heat": 2.5}, {"branch": 3, "at": "q = (1/11, 1/11, 1/5)", "equivalent_wavevectors": 8, "frequency_cm-1": 41, "speed_km_per_s": 4.2, "lifetime_ps": 100, "percent_of_heat": 2.5}, {"branch": 3, "at": "q = (1/11, 1/11, 0)", "equivalent_wavevectors": 4, "frequency_cm-1": 30, "speed_km_per_s": 4.1, "lifetime_ps": 200, "percent_of_heat": 2.5}, {"branch": 3, "at": "q = (0, 0, 1/5)", "equivalent_wavevectors": 2, "frequency_cm-1": 22, "speed_km_per_s": 3.9, "lifetime_ps": 250, "percent_of_heat": 1.9}], "heat_capacity_weighted_anharmonic_linewidth_percent_of_frequency": 0.86, "cubic_forces_at_classical_thermal_displacements_percent_of_harmonic": 18, "four_phonon_percent_of_heat_carrying_phonons_scattering": 14, "tunnelling_percent_of_conductivity": 1}, "structure": {"cell": {"a": 6.075, "c": 12.02}, "sites": [["Mg", "2a", 0, 0, 0], ["In", "4d", 0, 0.5, 0.25], ["Sn", "2b", 0, 0, 0.5], ["As", "8i", 0.2493, 0.2493, 0.1229]], "relaxed_in": "r²SCAN+rVV10", "starting_structure": "a calculated one, made by putting other elements into a structure from the Materials Project or the Crystallography Open Database and relaxing it with the learned potential PET-OMat"}, "ground_state": {"method": "r²SCAN+rVV10", "program": "dft", "energy_above_hull_meV_per_atom": 0, "magnetic_order": "none"}, "notes_on_the_results": {"notes": ["The conductivity would be 17% higher without four-phonon scattering, and 1% lower in the relaxation-time approximation.", "Our own correction for the longest sound waves, which phono3py's mesh samples poorly, gives 13% of the conductivity.", "A separate calculation of its harmonic spectrum, by frozen waves, found no imaginary mode at its own wavevectors.", "The remaining notes are on the crystal's structure and ground state.", "At its size, the gap in r²SCAN+rVV10 is typically 20 to 40% too narrow, by our tests, and can be under half the real one."]}, "run_times": {"this_property": ["Drawing of randomly displaced supercells: 1 s on 4 vCPUs (Intel Xeon).", "r²SCAN+rVV10 single point, 128 runs: from 6 s (24 atoms, 12 k-points) to 21 s (40 atoms, 16 k-points) on 16 vCPUs, summing to 23 min.", "r²SCAN+rVV10 single point, 16 runs (24 atoms, 9 k-points): 19 to 23 s each on 4 vCPUs, summing to 5.5 min.", "r²SCAN DFPT permittivity and Born charges with their ground state (8 atoms, 200 k-points, further k-points of its own for the field's response): 39 s on 16 vCPUs (AMD EPYC).", "phono3py and FourPhonon, phonon Boltzmann transport with three-phonon scattering and randomly sampled four-phonon processes, after a fit of force constants to given forces (8 atoms, 1,210 three-phonon q-points): 2.9 min on 16 vCPUs (Intel Xeon).", "Together these used 7.4 vCPU-hours."]}}